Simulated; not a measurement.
{"formula": "YPd2O4", "space_group": "I4_1/a", "property": "electric field gradients and quadrupole couplings", "method": {"name": "r²SCAN", "program": "dft", "known_error": "In our tests on 74 crystals, 83 quadrupole couplings of various elements lay typically 10% from the measured ones, and within 25% four times in five, though small ones can be far off."}, "notes": ["The gradients are for atoms at rest. Vzz is the tensor's principal value of largest size. A coupling is the size of eQVzz/h, for the isotope's tabulated quadrupole moment Q (Stone, IAEA, INDC(NDS)-0833, 2021)."], "caution": "Some of these results are doubtful; see the notes after them.", "values": {"sites": {"Y": {"Vzz_1e21_V_per_m2": 2.87, "asymmetry": 0.0}, "Pd": {"Vzz_1e21_V_per_m2": null}, "O": {"Vzz_1e21_V_per_m2": -9.99, "asymmetry": 0.51, "Vzz_axis": "at 89° to its shortest bond (to Pd)", "isotope": "17O", "quadrupole_coupling_size_MHz": 6.19, "highest_NQR_line_MHz": 1.77}}}, "structure": {"origin_choice": 2, "cell": {"a": 5.746, "c": 10.009}, "sites": [["Y", "4a", 0, 0.25, 0.125], ["Pd", "8d", 0, 0, 0.5], ["O", "16f", 0.1557, 0.0596, 0.3229]], "relaxed_in": "r²SCAN", "starting_structure": "a calculated one from the Materials Project"}, "ground_state": {"method": "r²SCAN", "program": "dft", "energy_above_hull_meV_per_atom": 0, "magnetic_order": "none"}, "notes_on_the_results": {"notes": ["In 10²¹ V/m², Vzz comes out as +6.66 (asymmetry 0.89) at Pd. That isn't given as a value, since it's what is left of large parts that cancel, on which our codes have disagreed.", "By Löwdin's projections, O's p orbital along the axis of Vzz holds 1.80 electrons, and the two across it 1.58 each on average. These counts move charge from anions to cations, so they compare only between sites with like neighbours, and to about 0.03 electron. In our tests such counts followed large changes of a gradient, but not always those of about 10%.", "At Y, a coarser mesh of k-points may change the gradient by up to a quarter, or by 0.04 × 10²¹ V/m² where it is small.", "Where the asymmetry is near 1, Vzz's sign and axis say little."]}, "run_times": {"this_property": ["r²SCAN single point with electric field gradients, 2 runs (14 atoms): 6 s (576 k-points) and 12 s (1,152 k-points) on 16 vCPUs (AMD EPYC).", "r²SCAN single point (14 atoms, 576 k-points): 8 s on 16 vCPUs (AMD EPYC).", "Together these used 6.9 vCPU-minutes."]}}